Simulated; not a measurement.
{"material": "amorphous Ge₄₀Se₃₈Te₂₂", "nominal_atomic_percent": {"Ge": 40.0, "Se": 38.0, "Te": 22.0}, "how_its_cells_were_made": "A learned potential (a NEP) cooled 6 melts of about 100 atoms (starting temperature 1200 K) at 0.7 K/ps, under 0.3 GPa, and another, PET-MAD, annealed them. VASP, in r²SCAN+rVV10 without spin, then relaxed each glass's atoms and volume at 0 K. The melts were cooled under a load, which was chosen to bring six trial glasses near their measured densities. So fast a quench leaves more disorder than a real glass has, and the composition may really crystallise or unmix.", "cell": "Number 6 of 6. One cell's values scatter about the glass's.", "atoms_in_the_cell": {"Ge": 40, "Se": 38, "Te": 22}, "structure": {"method": "A learned potential's quench, last relaxed in r²SCAN+rVV10 by our DFT code.", "cubic_cell_side_angstrom": 14.316, "positions_angstrom": {"Ge": [[7.69, 13.85, 0.43], [7.88, 7.89, 4.3], [9.37, 0.45, 4.18], [5.07, 7.69, 2.09], [10.13, 3.01, 1.44], [1.75, 6.51, 13.72], [10.32, 7.05, 11.29], [13.15, 13.31, 14.24], [8.84, 8.22, 0.24], [10.99, 3.54, 4.76], [8.24, 7.98, 8.08], [2.48, 3.63, 5.15], [14.1, 2.21, 7.59], [3.16, 11.34, 9.13], [1.91, 8.26, 3.96], [9.96, 1.8, 10.16], [10.97, 10.08, 8.95], [8.44, 11.33, 3.12], [9.44, 13.77, 9.34], [4.85, 8.58, 7.82], [1.48, 0.67, 13.77], [4.08, 5.72, 10.87], [5.79, 12.78, 10.0], [3.38, 0.78, 7.55], [4.36, 7.65, 12.53], [10.6, 9.66, 5.62], [3.41, 1.13, 2.57], [12.18, 11.51, 2.44], [12.89, 7.91, 1.17], [13.8, 4.53, 6.41], [10.92, 3.49, 12.88], [12.5, 9.1, 12.08], [4.73, 0.84, 0.47], [2.65, 4.82, 7.45], [2.05, 11.89, 3.7], [12.81, 12.47, 10.61], [5.18, 10.23, 1.46], [6.75, 1.35, 8.08], [13.1, 1.19, 3.48], [7.33, 5.21, 10.14]], "Se": [[13.51, 9.73, 14.09], [5.35, 12.96, 14.23], [2.93, 9.0, 9.32], [6.79, 1.92, 0.7], [4.17, 3.23, 3.51], [0.58, 4.67, 4.22], [1.56, 1.49, 5.81], [8.15, 13.87, 7.33], [0.19, 6.13, 1.12], [4.58, 5.96, 8.41], [6.83, 10.04, 4.34], [3.83, 12.22, 11.24], [8.87, 10.16, 7.24], [5.58, 3.98, 11.37], [9.25, 1.72, 12.38], [1.29, 12.66, 13.79], [10.87, 6.79, 0.81], [11.59, 5.39, 6.08], [11.43, 12.65, 8.53], [13.69, 10.23, 10.33], [3.74, 13.54, 4.02], [10.09, 9.29, 12.13], [7.37, 6.74, 2.26], [5.63, 0.85, 10.1], [2.22, 8.67, 12.89], [10.44, 11.82, 4.49], [5.15, 11.88, 7.85], [10.2, 8.04, 3.96], [12.67, 6.78, 11.52], [3.45, 1.67, 12.93], [7.4, 6.62, 6.29], [6.64, 8.56, 9.66], [9.22, 10.68, 1.01], [5.31, 1.93, 6.36], [7.37, 13.45, 3.01], [11.44, 12.5, 12.47], [10.18, 6.87, 8.91], [12.11, 3.85, 2.66]], "Te": [[8.56, 3.17, 3.85], [1.08, 1.86, 1.73], [13.92, 12.82, 4.15], [8.16, 12.25, 11.04], [4.22, 6.85, 4.38], [11.96, 3.41, 10.16], [6.0, 9.5, 13.22], [0.73, 6.55, 7.55], [13.51, 1.35, 12.8], [12.71, 9.48, 6.98], [2.49, 10.32, 5.68], [1.68, 4.89, 11.64], [2.4, 10.11, 1.75], [4.22, 5.83, 0.27], [11.71, 1.37, 6.02], [2.26, 2.88, 9.11], [8.5, 3.24, 8.47], [13.3, 9.17, 3.38], [8.78, 5.37, 12.47], [1.08, 12.45, 8.01], [10.94, 0.37, 1.87], [0.4, 14.14, 10.2]]}}, "density": {"method": "The volume that VASP's r²SCAN+rVV10 gave after the learned potential's quench.", "known_error": "It was about 4% under the measured density in 32 chalcogenide glasses and films.", "g_per_cm3": 4.93}, "thermal_conductivity": {"method": "Calculated by the harmonic theory of Allen and Feldman, in r²SCAN+rVV10 without spin, by our plane-wave PAW DFT code. That relaxed the cell's atoms again at its volume, to 0.003 eV/Å, and found its force constants by perturbation theory, at 300 eV and Γ. They were interpolated to 4×4×4 wavevectors, with the long-ranged forces of the Born charges. A mode's diffusivity sums its couplings to the others by the heat flux, and we gave that sum's delta function a Gaussian's standard deviation of 0.37 meV, which is four spacings of the lower half of the modes. The modes have Bose–Einstein statistics, and the structure is frozen at every temperature. Anharmonicity, the long free paths of sound waves, any electrons' heat and a film's interfaces are left out.", "known_error": "It usually reads low, and it failed its check on changes. For about 35 chalcogenide glasses and films at room temperature, it gave a median of about 0.75 of the measured value, and 0.6 to 1.15 for eight in ten. Most bulk selenides read about 0.7, as did Ge₂Sb₂Te₅, the best-measured film, while one laboratory's films and two Te-rich glasses mostly read high. It followed the changes among bulk Ge–Ga–Se glasses, but among like tellurides it did worse than assuming none. Other temperatures are unchecked, and many such glasses soften or crystallise below 600 K.", "at_300_k_w_per_m_k": 0.148, "along_x_y_and_z_at_300_k_w_per_m_k": [0.166, 0.131, 0.146], "by_temperature_w_per_m_k": {"100 K": 0.135, "150 K": 0.142, "200 K": 0.145, "250 K": 0.147, "300 K": 0.148, "400 K": 0.149, "500 K": 0.149, "600 K": 0.149}}, "dielectric_response": {"method": "Perturbation theory in r²SCAN+rVV10 by our DFT code, on one shifted k-point, with the ions' part from the harmonic modes at Γ. One soft mode can dominate that part in a cell.", "known_error": "These weren't checked against measurements, and defect levels in a quenched cell's gap can inflate them. In 99 chalcogenide cells the electronic constant was a median 6% above that of a method in VASP, and the static one 9%. In this cell, the program warned that the k-points may be too few for this response.", "electronic_dielectric_constant": 11.0, "static_dielectric_constant": 17.6, "mean_born_charges_e": {"Ge": 2.31, "Se": -1.64, "Te": -1.38}}, "run_times": ["r²SCAN+rVV10 relaxation, perturbation theory with a field and Allen–Feldman sums in our DFT code (100 atoms): 986 s on 16 vCPUs (AMD EPYC)."]}